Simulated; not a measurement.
{"material": "amorphous Si₅₉Al₂₄Ba₁₇ oxide", "nominal_atomic_percent": {"Al": 8.86, "Ba": 6.27, "O": 63.1, "Si": 21.77}, "how_its_cells_were_made": "The learned potential PET-MAD-S 1.6 cooled 6 melts of about 100 atoms (starting temperature 4200 to 4400 K) at 93 to 97 K/ps, with its pressure corrected to DFT's, to 45% of their starting temperature, and then to 300 K in a few ps. VASP, in r²SCAN+rVV10 without spin, then relaxed each glass's atoms and volume at 0 K. Springs kept the hot anions from pairing. So fast a quench leaves more disorder than a real glass has, and the composition may really crystallise or unmix.", "cell": "Number 6 of 6. One cell's values scatter about the glass's.", "atoms_in_the_cell": {"Al": 10, "Ba": 6, "O": 65, "Si": 22}, "structure": {"method": "A learned potential's quench, last relaxed in r²SCAN+rVV10 by our DFT code.", "cubic_cell_side_angstrom": 11.329, "positions_angstrom": {"Al": [[3.39, 5.29, 3.35], [3.76, 7.77, 1.78], [9.93, 10.29, 2.13], [4.22, 4.5, 0.93], [2.63, 0.61, 10.68], [9.51, 2.66, 9.86], [11.21, 4.56, 8.62], [5.48, 9.07, 4.21], [1.86, 5.42, 7.12], [10.2, 5.2, 5.75]], "Ba": [[1.83, 8.8, 4.43], [4.21, 1.82, 6.84], [8.76, 1.55, 6.51], [7.42, 2.27, 1.37], [7.17, 6.52, 1.47], [2.92, 9.51, 7.96]], "O": [[5.3, 5.69, 7.37], [0.67, 1.74, 7.02], [0.36, 4.25, 3.21], [10.15, 2.72, 0.17], [0.2, 2.88, 9.28], [10.51, 7.75, 11.06], [2.94, 6.74, 6.57], [9.42, 3.73, 8.36], [3.14, 4.67, 10.92], [3.14, 4.29, 6.67], [8.93, 10.7, 3.52], [5.08, 10.77, 3.81], [10.12, 0.38, 1.16], [4.27, 8.19, 3.37], [9.98, 2.35, 2.77], [8.8, 5.63, 6.66], [5.75, 1.47, 10.45], [7.84, 8.16, 10.32], [11.29, 6.69, 2.07], [9.76, 10.39, 7.59], [7.33, 10.57, 5.71], [6.73, 1.88, 7.89], [0.68, 1.96, 4.5], [2.33, 0.09, 5.77], [9.46, 9.0, 5.41], [3.55, 1.46, 2.96], [2.45, 1.38, 9.06], [5.47, 3.69, 9.11], [9.68, 10.01, 10.17], [3.07, 3.81, 2.28], [2.19, 8.33, 1.27], [0.31, 9.82, 2.34], [7.78, 2.91, 10.24], [4.02, 6.03, 1.88], [9.92, 3.58, 5.06], [5.87, 4.13, 1.21], [5.23, 8.42, 9.28], [4.5, 5.34, 4.71], [11.02, 11.11, 5.5], [2.94, 7.16, 10.07], [5.32, 6.03, 10.14], [5.09, 10.91, 7.41], [3.95, 10.84, 10.32], [9.34, 5.59, 0.72], [8.93, 9.13, 1.23], [7.43, 5.52, 8.9], [0.73, 5.7, 11.18], [4.9, 8.03, 0.47], [10.79, 6.32, 4.59], [0.99, 1.99, 1.77], [1.57, 5.3, 8.86], [0.56, 8.92, 6.7], [0.25, 4.87, 6.84], [0.33, 0.11, 9.06], [7.18, 8.69, 3.86], [6.56, 10.35, 10.51], [1.52, 10.79, 0.08], [7.17, 9.38, 8.01], [5.23, 0.09, 1.28], [10.15, 5.93, 8.99], [5.36, 8.83, 5.95], [3.14, 1.88, 0.42], [1.95, 6.17, 3.75], [2.87, 10.47, 2.33], [9.32, 1.09, 9.09]], "Si": [[6.74, 9.08, 9.52], [5.33, 11.31, 10.96], [6.51, 2.43, 9.36], [4.54, 7.42, 10.37], [0.91, 1.58, 8.61], [5.86, 5.22, 8.83], [10.09, 11.03, 9.04], [6.2, 9.94, 6.79], [8.87, 5.32, 8.23], [10.58, 9.73, 6.34], [0.93, 0.83, 5.66], [1.64, 9.85, 1.38], [0.39, 5.86, 3.37], [8.23, 9.7, 4.57], [4.1, 5.58, 6.26], [2.6, 2.27, 1.88], [10.91, 3.02, 3.92], [10.73, 1.84, 1.37], [9.25, 8.74, 11.04], [4.21, 0.0, 2.6], [2.1, 5.72, 10.35], [10.72, 6.36, 0.56]]}}, "density": {"method": "The volume that VASP's r²SCAN+rVV10 gave after the learned potential's quench.", "known_error": "It was 4% from the measured density (root mean square) in 45 oxide glasses and dense films.", "g_per_cm3": 3.14}, "thermal_conductivity": {"method": "Calculated by the harmonic theory of Allen and Feldman, in r²SCAN+rVV10 without spin, by our plane-wave PAW DFT code. That relaxed the cell's atoms again at its volume, to 0.003 eV/Å, and found its force constants by perturbation theory, at 500 eV and Γ. They were interpolated to 4×4×4 wavevectors, with the long-ranged forces of the Born charges. A mode's diffusivity sums its couplings to the others by the heat flux, and we gave that sum's delta function a Gaussian's standard deviation of 1.4 meV, which is four spacings of the lower half of the modes. The modes have Bose–Einstein statistics, and the structure is frozen at every temperature. Anharmonicity, the long free paths of sound waves, any electrons' heat and a film's interfaces are left out.", "known_error": "It usually reads low, and it failed its check on films. For about 55 bulk oxide glasses at room temperature, it gave a median 0.8 of the measured value, and 0.65 to 1.1 for eight in ten. About a quarter of those were measured as diffusivities, which we multiplied by our own heat capacities. For 19 oxide and nitride films the median was 0.8 too, but that range was 0.5 to 1.6, and it predicted the changes between one laboratory's films no better than assuming none. In–Zn and In–Ga–Zn oxides read 0.45 to 0.75, and no oxide of Hf or Zr could be checked. Other temperatures are nearly unchecked, and the cold values can be much lower still, as Si₃N₄'s was at 100 K.", "at_300_k_w_per_m_k": 0.791, "along_x_y_and_z_at_300_k_w_per_m_k": [0.838, 0.626, 0.909], "by_temperature_w_per_m_k": {"100 K": 0.382, "150 K": 0.539, "200 K": 0.65, "250 K": 0.73, "300 K": 0.791, "400 K": 0.875, "500 K": 0.926, "600 K": 0.96}}, "dielectric_response": {"method": "Perturbation theory in r²SCAN+rVV10 by our DFT code, on a shifted 2×2×2 mesh, with the ions' part from the harmonic modes at Γ. One soft mode can dominate that part in a cell.", "known_error": "These weren't themselves checked against measurements. In 356 oxide cells both constants were a median 2% above those of a method in VASP, whose static constant erred by about 25% against measured oxides. That one was 1.6 to 1.8 times too high for five of nine films with much La or Zr, and only 0.4 to 0.6 of the four highest measured constants, those of Nb₂O₅, SrTa₂O₆, LaLuO₃ and a bismuth borate.", "electronic_dielectric_constant": 2.51, "static_dielectric_constant": 7.39, "mean_born_charges_e": {"Al": 2.65, "Ba": 2.6, "O": -1.71, "Si": 3.14}}, "run_times": ["r²SCAN+rVV10 relaxation, perturbation theory with a field and Allen–Feldman sums in our DFT code (103 atoms): 495 s on 16 vCPUs (AMD EPYC)."]}